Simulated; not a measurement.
{"formula": "(NH4)2CuCl4·2H2O", "space_group": "P4_2/mnm", "property": "effective masses", "method": {"name": "r²SCAN+rVV10 without spin–orbit coupling or phonons, as the bare bands' conductivity masses, averaged over each edge's carriers at 300 K", "program": "The DFT code and BoltzTraP2 26.3.1"}, "notes": ["A carrier's mass is the harmonic mean over directions.", "The distance to the next band is the least at one k-point, among the states within 0.1 eV of the edge.", "A density-of-states mass is that of one band with both spins which would hold as many carriers.", "The moments are held in their order, which a real crystal may have lost at 300 K. Another order, even of nearly the same energy, can halve or double a heavy mass.", "Coordinates of k are in the reciprocal axes of the conventional cell.", "The remaining notes are on the crystal's structure and ground state.", "r²SCAN binds monovalent Cu in oxides too weakly against divalent Cu and the metal, by about 0.1 eV for each Cu atom in our test against measurement. So it makes Cu₂O unstable against CuO and Cu, though the real one is stable. r²SCAN binds monovalent Cu in halides too weakly against divalent Cu and the metal, by 0.3 to 0.5 eV for each Cu atom in our tests against measurement. So it makes the real CuCl, CuBr and CuI unstable, and halides with less Cu too stable.", "Without a U, the gap in r²SCAN+rVV10 of a compound with moments on an open d shell can be several times too narrow.", "r²SCAN+rVV10 can choose the wrong magnetic order, or give one to a crystal that really has none."], "caution": "Some of these results are doubtful; see the notes after them.", "values": {"electron_mass_mₑ": 24, "electron_masses_by_direction_mₑ": {"in the ab plane": 22, "along c": 32}, "electron_density_of_states_mass_mₑ": 13, "effective_density_of_conduction_states_at_300_K_per_cm3": 1.1e+21, "conduction_bottom_at": "near k = (0.01, 0.01, 0.26)", "distance_to_the_next_conduction_band_of_its_spin_eV": 0.0, "distance_to_the_conduction_bottom_of_the_other_spin_eV": 3.61, "hole_mass_mₑ": 5.6, "hole_masses_by_direction_mₑ": {"in the ab plane": 4.7, "along c": 9.6}, "hole_density_of_states_mass_mₑ": 5.0, "effective_density_of_valence_states_at_300_K_per_cm3": 2.8e+20, "valence_top_at": "Γ", "distance_to_the_next_valence_band_of_its_spin_eV": 0.0, "distance_to_the_valence_top_of_the_other_spin_eV": 0.06}, "structure": {"cell": {"a": 7.432, "c": 7.836}, "sites": [["N", "4d", 0, 0.5, 0.25], ["H", "8j", 0.0762, 0.0762, 0.3204], ["H", "16k", 0.075, 0.4154, 0.1746], ["Cu", "2a", 0, 0, 0], ["O", "4e", 0, 0, 0.2469], ["Cl", "4f", 0.218, 0.218, 0], ["Cl", "4g", 0.2775, 0.7225, 0]], "relaxed_in": "r²SCAN+rVV10", "starting_structure": "a calculated one from the Materials Project"}, "ground_state": {"method": "r²SCAN+rVV10", "program": "dft", "energy_above_hull_meV_per_atom": 6, "magnetic_order": "ferromagnetic"}, "notes_on_the_results": {"notes": ["The conduction band comes within 0.02 eV of its bottom at Γ too.", "HSE06 puts the conduction bottom at Γ, so the electrons' masses may differ from these.", "The gap of these bands, 1.37 eV, is well under HSE06's, 3.27, but HSE06 can overstate the gaps of such compounds, so either may be the nearer.", "The remaining notes are on the crystal's structure and ground state.", "The crystal lies 6 meV per atom above another structure of this formula, one from the Materials Project in space group Pm."], "on_the_method": {"known_error": "We have no test on magnets or on crystals of molecules or on bands as narrow as its electrons' and holes', whose masses depend strongly on the functional, and whose real carriers often hop as small polarons."}}, "run_times": {"this_property": ["r²SCAN+rVV10 single point with band energies, 7 runs (42 atoms, 128 k-points, spin-polarised): from 18 s (bands at 3 k-points) to 71 s (bands at 320 k-points) on 16 vCPUs (AMD EPYC), summing to 4.7 min.", "BoltzTraP2, band interpolation and Boltzmann transport (42 atoms, 7 bands, 186 irreducible k-points): 5 s on 4 vCPUs (AMD EPYC).", "Together these used 75 vCPU-minutes."]}}